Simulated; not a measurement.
{"what": "The passage of one Cl atom through monolayer h-BN with a 21.8° tilt boundary of pentagons and heptagons, with B–B bonds.", "series": ["Non-metal atoms through monolayer h-BN with a 21.8° tilt boundary of pentagons and heptagons, with B–B bonds (the atom changes)", "Cl atoms through openings in monolayer h-BN (the opening changes)"], "method": "Plane-wave PAW DFT in VASP 6.6.1, with Gaussian smearing of 0.01 eV, and a correction of the energy for the cell's dipole. Structures, and every value that names no other method, are from r²SCAN+rVV10 on Γ alone, at its own lattice constant. Structures, paths and vibrations are on quicker settings (450 eV, coarser grids and softer datasets), and the values under energies are single points at 500 eV. At each minimum and top the next lower total moment was tried too. So was the next higher, if the free guest and the empty sheet have that much, if moments were opposed, or if the gap for turning a spin was under 1.2 eV. Where a low-lying state had two or more unpaired electrons on separate atoms, one start with those opposed was tried as well. The values of HSE06+D3(BJ), rev-vdW-DF2, RPBE+D3(0) are single points at those structures, from r²SCAN+rVV10's lowest spin state and any of another total within 0.4 eV, and not their own minima or saddles. D3 is added by the library dftd3, with no three-body term. The periodic cell is neutral, with one guest, and the sheet free-standing, with no substrate or field. Spin is collinear, with no spin–orbit coupling. Energies are static, with no zero-point or thermal terms, except where they say so.", "search": "The learned potential PET-MAD-S 1.6 proposed the structures: it dropped the atom on up to ten spots of each face (or of one, where they're alike) and put it at 16 random places in the sheet, all within 2.3 Å of the defect's middle, and relaxed 12 ways through, of which 2 had their minima relaxed in DFT. The minima and tops given here were then relaxed in r²SCAN+rVV10, with every atom free and the cell fixed, by our own optimiser. A hop's images were roughly relaxed across it, each with a spring to its proposed place, and its saddle was then converged with no spring. A saddle's order was tested only in the guest's own vibrations. The atom was also dropped into the widest channel in r²SCAN+rVV10 itself, and straight over the potential's best landing if that lay within the sheet and no other drop had reached it. The path is the lowest over all those hops, which may be joined through copies by symmetry. Hops that looked far lower than the highest weren't climbed. No path was tried on which the atom stays behind in place of one of the sheet's, or carries one away, so a lower route may exist.", "lab_check": "This kind missed its only measured barrier: r²SCAN+rVV10 gives 4.2 eV for H through flat graphene, four times the 1.0 eV that one lab infers for it (Sun et al., arXiv:1912.09220), perhaps of another process. H's binding to graphene is within 3% of a value inferred from its lifetime on graphite, and Si's bond in graphene's vacancy within 4% of its imaged length. Six of seven observed sites or moments are right. The exception is H on h-BN, which is seen on B in a thin film, and here rests unbonded. Nothing is checked for the chalcogenides, or for a barrier at a defect.", "known_errors": "The search can miss a lower path or minimum. Two random cases that were searched again, harder and from another seed, gave the same within 1 meV, which is too few to say how often. The cell's size is still untested for atoms. The other functionals are at the main one's lattice constant, so part of their spread is strain. In graphene and h-BN, RPBE gains about 0.8 eV for each Å by which the sheet's bonds lengthen in all, which can be most of a low barrier, and rev-vdW-DF2 a third of that. ", "definitions": "A minimum counts if the guest has pulled none of the sheet's atoms from its place and lies within 3.1 Å of the defect's axis, or else only where no other was found. A landing is the lowest such one that an atom dropped from that side relaxed into, which can lie within the sheet, or any lower one on the paths at over 0.5 Å from the middle on that side, if the way from there has the same top. A barrier is the path's top over that landing, so it leaves out the energy to get away again afterwards. The binding energy is the free atom's and the empty sheet's, less that of the deepest minimum that counts, which needn't lie on the path. A height is over the sheet's middle plane, as that lies about the atom. ", "empty_sheet": {"cell": "B48N48", "lattice_constant_A": 2.498, "faces_are_alike": false, "widest_straight_channel_radius_to_the_nuclei_A": 1.59, "buckling_A": 2.22, "cell_moment_muB": 0, "gap_between_the_cells_levels_at_Γ_eV": {"r²SCAN+rVV10": 3.36, "HSE06+D3(BJ)": 4.17}, "about": "The cell holds two opposed boundaries, 9.7 Å apart. Its sides were relaxed beforehand in another program (our DFT code), and scaled to this lattice constant. The second boundary has the other element's like bonds, and the gap can be its."}, "free_atom_moment_muB": {"r²SCAN+rVV10": 1.0, "HSE06+D3(BJ)": 1.0, "rev-vdW-DF2": 1.0, "RPBE+D3(0)": 1.0}, "outcome": "In r²SCAN+rVV10 the top lies 5.5 eV over the free atom, so a landed atom leaves the sheet more easily than it passes, unless leaving has as high a barrier, which wasn't calculated.", "energies": {"barrier_from_above_eV": {"r²SCAN+rVV10": 7.26, "HSE06+D3(BJ)": 7.3, "rev-vdW-DF2": 7.04, "RPBE+D3(0)": 7.02}, "barrier_from_below_eV": {"r²SCAN+rVV10": 6.78, "HSE06+D3(BJ)": 6.85, "rev-vdW-DF2": 6.5, "RPBE+D3(0)": 6.44}, "binding_energy_eV": {"r²SCAN+rVV10": 1.78, "HSE06+D3(BJ)": 1.65, "rev-vdW-DF2": 1.78, "RPBE+D3(0)": 1.68}, "top_over_the_free_atom_eV": {"r²SCAN+rVV10": 5.49, "HSE06+D3(BJ)": 5.65, "rev-vdW-DF2": 5.25, "RPBE+D3(0)": 5.35}, "deepest_minimum_over_half_a_molecule_of_Cl₂_eV": {"r²SCAN+rVV10": -0.49, "HSE06+D3(BJ)": -0.33, "rev-vdW-DF2": -0.37, "RPBE+D3(0)": -0.38}, "top_over_half_a_molecule_of_Cl₂_eV": {"r²SCAN+rVV10": 6.78, "HSE06+D3(BJ)": 6.97, "rev-vdW-DF2": 6.67, "RPBE+D3(0)": 6.65}, "deepest_minimum_over_an_adatom_on_the_perfect_sheet_eV": {"r²SCAN+rVV10": -1.14, "HSE06+D3(BJ)": -1.15, "rev-vdW-DF2": -1.04, "RPBE+D3(0)": -1.06}, "top_over_an_adatom_on_the_perfect_sheet_eV": {"r²SCAN+rVV10": 6.12, "HSE06+D3(BJ)": 6.15, "rev-vdW-DF2": 6.0, "RPBE+D3(0)": 5.96}}, "agreement": {"barrier_from_above": "The 4 functionals span 0.28 eV (4% of r²SCAN+rVV10's value), and agree on the sign.", "binding_energy": "The 4 functionals span 0.13 eV (7% of r²SCAN+rVV10's value), and agree on the sign.", "top_over_the_free_atom": "The 4 functionals span 0.40 eV (7% of r²SCAN+rVV10's value), and agree on the sign."}, "the_guest's_vibrations_per_cm": {"about": "Harmonic, and negative where imaginary. The sheet is held still, so the top's lowest, which is taken as the one along the path, can be real. Those under about 100, or 200 for H, are within the noise.", "at_the_landing_from_above": [102, 141, 289], "at_the_top": [-168, 322, 559]}, "what_zero_point_energy_would_add_to_the_barrier_eV": 0.02, "rates": {"about": "Passages a second of an atom at the upper landing, by harmonic transition-state theory with no tunnelling: the prefactor times exp(−barrier/kT). The prefactor has only the guest's own vibrations and zero-point energy, with the sheet held still and soft or imaginary modes taken as at least 50 cm⁻¹, so it's rough, by a factor of ten or more. It leaves out getting away on the far side, and the atom's leaving, pairing or etching the sheet by easier ways.", "at_25_C": {"log10_of_the_prefactor_per_s": 11.7, "log10_of_the_rate_per_s": {"r²SCAN+rVV10": -111.0, "HSE06+D3(BJ)": -111.7, "rev-vdW-DF2": -107.3, "RPBE+D3(0)": -106.9}, "spread_in_decades": 4.7}, "at_400_C": {"log10_of_the_prefactor_per_s": 11.8, "log10_of_the_rate_per_s": {"r²SCAN+rVV10": -42.5, "HSE06+D3(BJ)": -42.8, "rev-vdW-DF2": -40.9, "RPBE+D3(0)": -40.7}, "spread_in_decades": 2.1}}, "landing_from_above": {"height_A": 2.23, "nearest_neighbours_A": {"B": [1.91]}, "moment_in_the_guest's_paw_sphere_muB": 0.15, "guest_bader_charge_e": -0.6, "largest_move_of_a_sheet_atom_A": 0.4, "cell_moment_muB": {"r²SCAN+rVV10": 1.0, "HSE06+D3(BJ)": 1.0, "rev-vdW-DF2": 1.0, "RPBE+D3(0)": 1.0}, "gap_between_the_cells_levels_at_Γ_eV": {"r²SCAN+rVV10": 1.61, "HSE06+D3(BJ)": 2.29}}, "landing_from_below": {"height_A": -2.26, "nearest_neighbours_A": {"B": [1.88]}, "moment_in_the_guest's_paw_sphere_muB": 0.11, "guest_bader_charge_e": -0.65, "largest_move_of_a_sheet_atom_A": 1.31, "cell_moment_muB": {"r²SCAN+rVV10": 1.0, "HSE06+D3(BJ)": 1.0, "rev-vdW-DF2": 1.0, "RPBE+D3(0)": 1.0}, "gap_between_the_cells_levels_at_Γ_eV": {"r²SCAN+rVV10": 1.4, "HSE06+D3(BJ)": 2.06}}, "top_of_the_path": {"height_A": 0.29, "nearest_neighbours_A": {"B": [1.68]}, "moment_in_the_guest's_paw_sphere_muB": 0.05, "guest_bader_charge_e": -0.71, "largest_move_of_a_sheet_atom_A": 2.23, "sheet_bonds_opened": ["B–N from 1.52 to 3.78 Å"], "cell_moment_muB": {"r²SCAN+rVV10": 1.0, "HSE06+D3(BJ)": 1.0, "rev-vdW-DF2": 1.0, "RPBE+D3(0)": 1.0}, "gap_between_the_cells_levels_at_Γ_eV": {"r²SCAN+rVV10": 2.53, "HSE06+D3(BJ)": 3.46}, "energy_of_deforming_the_sheet_alone_eV": 7.96}, "path": {"about": "From above to below, in r²SCAN+rVV10 on the quicker settings. Energies count from the landing from above, and the images' include the smearing's entropy. Images are only roughly relaxed, on springs, and can lie a few per cent over a saddle. Of two humps in a hop that mirror each other only one was climbed.", "steps": [{"minimum_eV": 0.0, "height_A": 2.23, "nearest_neighbours_A": {"B": [1.91]}}, {"hop": "not climbed, as it looked far lower than the highest"}, {"minimum_eV": 1.16, "height_A": 2.66, "nearest_neighbours_A": {"N": [2.57], "B": [2.93, 2.94]}}, {"hop": "climbed", "top_eV": 7.23, "images_height_A": [2.66, 2.63, 2.61, 2.61, 2.34, 2.45, 2.36, 2.08, 1.88, 1.73, 1.53, 1.22, 0.8, 0.29, 0.0, -0.39, -0.78, -1.03, -1.34, -1.69, -1.92, -2.19, -2.37, -2.35], "images_eV": [1.16, 1.17, 1.22, 1.29, 1.38, 1.36, 1.28, 1.57, 2.17, 2.83, 3.68, 5.05, 6.49, 7.23, 7.05, 6.34, 5.24, 4.43, 3.43, 2.6, 2.07, 1.42, 1.29, 1.23], "images_cell_moment_muB": [1.0, 1.0, 1.0, 1.0, 1.0, 1.0, 1.0, 1.0, 1.0, 1.0, 1.0, 1.0, 1.0, 1.0, 1.0, 1.0, 1.0, 1.0, 1.0, 1.0, 1.0, 1.0, 1.0, 1.0], "its_dips_relaxed": [{"minimum_eV": 1.12, "height_A": 2.54, "nearest_neighbours_A": {"N": [2.52], "B": [2.78]}}]}, {"minimum_eV": 1.23, "height_A": -2.35, "nearest_neighbours_A": {"B": [2.15]}}, {"hop": "not climbed, as it looked far lower than the highest"}, {"minimum_eV": 0.51, "height_A": -2.26, "nearest_neighbours_A": {"B": [1.88]}}], "crosses_this_far_from_the_axis_A": 1.2, "higher_paths_tops_eV": [8.55]}, "structures": {"about": "Cartesian positions in Å, from r²SCAN+rVV10, of the guest and then of 30 of the sheet's atoms about its way.", "cell": [[13.246, 0.0, 0.0], [0.0, 19.322, 0.0], [0.0, 0.0, 14.0]], "empty": ["N 2.84 1.18 1.13", "B 0.93 -3.14 0.42", "B 1.44 0.83 1.06", "B 1.44 -0.83 1.06", "N 0.45 -1.79 0.73", "B 3.67 0.00 1.07", "N 2.84 -1.18 1.12", "N 2.35 -3.44 0.37", "B 3.33 -2.42 0.67", "B -0.96 -1.41 0.69", "N -3.78 -1.18 1.12", "B -3.30 -2.42 0.67", "N -1.87 -2.55 0.50", "B -2.95 0.00 1.06", "N -1.51 0.00 0.83", "N -3.78 1.18 1.13", "B -3.30 2.42 0.67", "N 0.00 -4.19 0.12", "B -1.41 -3.88 0.18", "N -1.87 2.55 0.50", "B -1.41 3.88 0.18", "N 0.45 1.79 0.73", "B -0.96 1.41 0.69", "B -5.18 -0.83 1.06", "B -5.18 0.83 1.06", "N -4.27 -3.44 0.37", "B 0.93 3.14 0.42", "N 0.00 4.19 0.12", "N 2.35 3.44 0.37", "B 3.33 2.42 0.67"], "landing_from_above": ["Cl 0.94 -0.22 3.16", "N 2.85 1.14 1.00", "B 0.93 -3.11 0.42", "B 1.47 0.87 1.00", "B 1.43 -0.92 1.45", "N 0.45 -1.77 0.80", "B 3.69 -0.03 1.08", "N 2.87 -1.19 1.30", "N 2.35 -3.41 0.40", "B 3.32 -2.40 0.73", "B -0.96 -1.40 0.71", "N -3.78 -1.18 1.15", "B -3.30 -2.41 0.67", "N -1.87 -2.53 0.48", "B -2.96 0.00 1.07", "N -1.52 0.00 0.82", "N -3.78 1.18 1.13", "B -3.30 2.41 0.65", "N 0.00 -4.16 0.08", "B -1.41 -3.86 0.16", "N -1.87 2.53 0.45", "B -1.41 3.86 0.12", "N 0.44 1.74 0.60", "B -0.98 1.38 0.64", "B -5.18 -0.83 1.08", "B -5.18 0.83 1.06", "N -4.27 -3.43 0.37", "B 0.93 3.10 0.27", "N 0.00 4.16 0.01", "N 2.35 3.39 0.22", "B 3.33 2.38 0.53"], "landing_from_below": ["Cl 1.08 -0.23 -1.83", "N 2.87 1.03 -0.06", "B 0.92 -3.17 0.69", "B 1.44 0.73 -0.25", "B 1.47 -0.87 0.71", "N 0.42 -1.79 0.83", "B 3.68 0.00 0.48", "N 2.84 -1.09 0.92", "N 2.35 -3.46 0.70", "B 3.33 -2.42 0.81", "B -0.98 -1.40 0.71", "N -3.78 -1.14 1.15", "B -3.30 -2.41 0.80", "N -1.88 -2.56 0.64", "B -2.95 0.03 0.99", "N -1.52 0.01 0.70", "N -3.78 1.20 1.01", "B -3.29 2.43 0.56", "N -0.01 -4.23 0.44", "B -1.41 -3.91 0.43", "N -1.86 2.55 0.35", "B -1.40 3.89 0.05", "N 0.44 1.71 0.14", "B -0.96 1.39 0.40", "B -5.18 -0.80 1.05", "B -5.18 0.85 0.96", "N -4.28 -3.45 0.58", "B 0.93 3.09 0.04", "N 0.00 4.19 -0.04", "N 2.35 3.39 -0.04", "B 3.34 2.35 0.03"], "top_of_the_path": ["Cl -1.10 -0.42 1.61", "N 2.79 1.17 1.14", "B 1.06 -3.35 0.46", "B 1.36 0.86 1.31", "B 1.47 -0.91 1.10", "N 0.62 -2.08 0.92", "B 3.66 0.01 0.94", "N 2.86 -1.19 0.93", "N 2.46 -3.53 0.25", "B 3.38 -2.44 0.50", "B -0.77 -1.99 1.12", "N -3.76 -1.14 1.58", "B -3.27 -2.45 1.13", "N -1.84 -2.86 0.98", "B -3.06 0.30 1.76", "N -2.10 1.21 2.61", "N -3.84 1.22 0.97", "B -3.37 2.53 0.68", "N 0.05 -4.35 0.23", "B -1.37 -4.12 0.44", "N -1.97 2.85 0.88", "B -1.45 4.06 0.35", "N 0.36 1.97 1.40", "B -1.17 1.96 1.68", "B -5.14 -0.83 1.17", "B -5.20 0.81 0.85", "N -4.22 -3.47 0.65", "B 0.88 3.25 0.83", "N -0.03 4.32 0.40", "N 2.31 3.50 0.61", "B 3.28 2.44 0.77"]}, "run_times": ["r²SCAN+rVV10 relaxations of the perfect sheet's unit in VASP, at eight lattice constants (2 atoms): 412 s on 8 vCPUs (AMD EPYC).", "r²SCAN+rVV10 relaxation in VASP, with any trials of other spin states, 12 runs (96 to 97 atoms): 360 to 21,410 s each on 16 vCPUs (AMD EPYC, Intel Xeon).", "a search for resting places and paths, by the learned potential PET-MAD-S 1.6 (97 atoms): 1,067 s on 8 vCPUs (Intel Xeon).", "r²SCAN+rVV10 relaxation of one image across its path, in VASP, 47 runs (97 atoms): 646 to 8,195 s each on 16 vCPUs (AMD EPYC, Intel Xeon).", "r²SCAN+rVV10 search for a saddle in VASP, with the guest's vibrations and any trials of other spin states there, 3 runs (97 atoms): 3,693 to 17,007 s each on 16 vCPUs (AMD EPYC, Intel Xeon).", "single points in VASP, with any trials of other spin states, by r²SCAN+rVV10, rev-vdW-DF2, RPBE+D3(0), 4 runs (96 to 97 atoms): 443 to 1,796 s each on 16 vCPUs (AMD EPYC, Intel Xeon).", "single points in VASP, with any trials of other spin states, by r²SCAN+rVV10, HSE06+D3(BJ), 4 runs (96 to 97 atoms): 779 to 1,745 s each on 32 vCPUs (AMD EPYC, Intel Xeon).", "single points in VASP, with any trials of other spin states, by r²SCAN+rVV10 (96 atoms): 1,860 s on 16 vCPUs (Intel Xeon).", "the guest's vibrations by finite differences, in r²SCAN+rVV10, in VASP (97 atoms): 1,578 s on 16 vCPUs (Intel Xeon).", "single points in VASP, with any trials of other spin states, by r²SCAN+rVV10, rev-vdW-DF2, RPBE+D3(0), 2 runs (1 to 2 atoms): 163 to 534 s each on 8 vCPUs (AMD EPYC).", "single points in VASP, with any trials of other spin states, by r²SCAN+rVV10, HSE06+D3(BJ), 2 runs (1 to 2 atoms): 142 to 359 s each on 8 vCPUs (AMD EPYC, Intel Xeon).", "single points in VASP, with any trials of other spin states, by r²SCAN+rVV10 (1 atoms): 139 s on 8 vCPUs (AMD EPYC).", "r²SCAN+rVV10 relaxation in VASP, with any trials of other spin states (2 atoms): 203 s on 8 vCPUs (Intel Xeon)."]}